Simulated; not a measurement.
{"formula": "Ba4Ta2O9", "space_group": "C2/c", "property": "relaxed structure and formation energy", "method": {"name": "r²SCAN", "program": "dft", "known_error": "On oxides and halides in our tests, it missed measured formation enthalpies by 0.07 eV per atom and volumes by 1% on average. Its competing phases and elements may have used any of our builds. Put on one zero, their energies agreed within 0.13 meV per atom in nine of ten, but about one magnetic run in fifty ended in another state."}, "notes": ["The values with spin–orbit coupling rest on a further run, with no atom moved. All the others leave it out.", "The hull is built from a list of measured and predicted phases of these elements, in the same method. Most of those were relaxed by a learned potential and then loosely by DFT, which in a few left the potential's cell as it was.", "In our tests the cohesive energies of 22 transition metals missed by 0.4 eV per atom on average, and a compound carries its elements' errors in proportion.", "A label such as Ba1 counts that element's sites, in the structure's order.", "The formation energy is relative to bcc Ba, bcc Ta and O₂ molecules.", "In a wide-gap oxide of Ti, V, Nb, Ta, Mo or W, the gap in r²SCAN is typically 0 to 15% below the measured edge of absorption, by our tests."], "values": {"formation_energy_eV_per_atom": -3.212, "energy_above_hull_meV_per_atom": 20, "cohesive_energy_eV_per_atom": 6.52, "band_gap_eV": 3.98, "gap_is_direct": false, "least_direct_gap_eV": 4.12, "density_g_per_cm3": 7.02, "volume_Å3_per_atom": 16.64, "magnetic_order": "none", "formation_energy_with_spin_orbit_eV_per_atom": -3.211, "band_gap_with_spin_orbit_eV": 3.96, "least_direct_gap_with_spin_orbit_eV": 4.07, "dimensions_of_bonding": 3, "is_polar": false, "nearest_neighbours_Å": {"Ta–O": 1.88, "Ba–O": 2.57}, "neighbours": {"Ba1": "6 O (2 at 2.57, 2 at 2.58 and 2 at 2.61 Å) [BaO₆ octahedron, angles 76 to 104°]", "Ba2": "12 O at 2.75 to 3.23 Å [distorted BaO₁₂ cuboctahedron]", "Ba3": "10 O at 2.63 to 3.63 Å and 4 Ta at 3.51 to 3.58 Å [2 more O at 4.08 to 4.20 Å]", "Ta": "6 O at 1.88 to 2.27 Å [TaO₆ octahedron, uneven bonds, angles 82 to 96°]", "O1": "2 Ta at 2.17 Å (169° apart) and 4 Ba (3 at 2.79 and 1 at 3.23 Å)", "O2": "1 Ta at 1.91 Å and 4 Ba (3 at 2.57 to 2.78 and 1 at 3.16 Å)", "O3": "1 Ta at 1.88 Å and 5 Ba (2 at 2.61 to 2.83, 2 at 3.17 to 3.20 and 1 at 3.63 Å)", "O4": "1 Ta at 1.89 Å and 3 Ba (1 at 2.58, 1 at 2.63 and 1 at 2.87 Å)", "O5": "2 Ta at 2.08 and 2.27 Å (173° apart) and 4 Ba at 2.74 to 3.10 Å"}, "shortest_distances_of_other_pairs_Å": {"Ba–Ba": 3.85}, "lowest_mixture_of_other_formulas": [{"formula": "Ba5Ta2O10", "space_group": "Cmc2_1", "share_of_atoms": 0.68, "formation_energy_eV_per_atom": -3.172, "structure_is_by_analogy": true}, {"formula": "Ba5Ta4O15", "space_group": "P-3m1", "share_of_atoms": 0.32, "formation_energy_eV_per_atom": -3.315, "structure_is_from": "the Materials Project"}], "energy_above_that_mixture_meV_per_atom": 5}, "measured": ["Measured on Ba4Ta2O9 (P63/m): volume 17.83 Å³/atom (diffraction)."], "structure": {"cell": {"a": 10.234, "b": 6.029, "c": 16.181, "beta": 90.51}, "sites": [["Ba", "4a", 0, 0, 0], ["Ba", "4e", 0, 0.0138, 0.25], ["Ba", "8f", 0.165, 0.4864, 0.614], ["Ta", "8f", 0.1683, 0.487, 0.831], ["O", "4e", 0, 0.4774, 0.25], ["O", "8f", 0.0697, 0.2537, 0.8805], ["O", "8f", 0.1136, 0.2889, 0.4041], ["O", "8f", 0.173, 0.0782, 0.1131], ["O", "8f", 0.241, 0.2208, 0.7435]], "relaxed_in": "r²SCAN", "before_relaxation": {"source": "a calculated one from the Materials Project", "space_group": "P2_1/c", "cell": {"a": 10.571, "b": 6.09, "c": 18.903, "beta": 123.9}, "sites": [["Ba", "2a", 0, 0, 0], ["Ba", "2d", 0.5, 0, 0.5], ["Ba", "4e", 0.0529, 0.0126, 0.3968], ["Ba", "4e", 0.2598, 0.0066, 0.2578], ["Ba", "4e", 0.4102, 0.0091, 0.0908], ["Ta", "4e", 0.1663, 0.5063, 0.3304], ["Ta", "4e", 0.3387, 0.51, 0.1706], ["O", "4e", 0.0222, 0.7268, 0.7507], ["O", "4e", 0.0967, 0.5735, 0.4033], ["O", "4e", 0.1895, 0.1788, 0.5799], ["O", "4e", 0.2058, 0.7349, 0.6243], ["O", "4e", 0.2419, 0.041, 0.7444], ["O", "4e", 0.2702, 0.2445, 0.3947], ["O", "4e", 0.3432, 0.6908, 0.3924], ["O", "4e", 0.4338, 0.5776, 0.1104], ["O", "4e", 0.4876, 0.2418, 0.2323]]}}, "notes_on_the_results": {"notes": ["DFT reaches this structure both by itself and after a learned potential has taken the relaxation's first steps. No distortion of lower symmetry was looked for, except any that an order of spins or orbitals brings, so the crystal may be unstable against one.", "The crystal's relaxation began in space group P2_1/c with 60 atoms in the primitive cell, and ended within 0.03 Å of the higher symmetry of space group C2/c.", "Through its 6 O, Ba1 shares faces with 4 Ba, edges with 4 Ba, and corners with 6 Ta. Through its 12 O, Ba2 shares faces with 8 Ba and 6 Ta, and corners with 8 Ba. Through its 10 O, Ba3 shares faces with 4 Ba and 4 Ta, edges with 4 Ba, and corners with 10 Ba and 1 Ta. Through its 6 O, Ta shares faces with 7 Ba, and corners with 4 Ba and 3 Ta (Ta–O–Ta 169 to 173°).", "The crystal lies 20 meV per atom above another structure of this formula, one from the Materials Project in space group P6_3/m. That structure has a formation energy of −3.232 eV per atom and 17.7 Å³ per atom, and is listed with 30 atoms in its primitive cell. On its own mesh of k-points, that structure's gap is 4.6 eV in r²SCAN. The Materials Project or the COD lists a sample in that space group.", "No moments survive from a start with parallel spins.", "The band gap is indirect, from the zone-boundary point k = (0.5, 0.5, 0) to Γ. The least direct gap lies at Γ. Here k is in the reciprocal axes of the conventional cell."]}, "run_times": {"relaxation_and_ground_state": ["The learned potential PET-MAD, first guess at the structure, which DFT may not use (60 atoms): 24 s on 4 vCPUs (AMD EPYC).", "r²SCAN single point, 4 runs: from 9 s (30 atoms, 98 k-points) to 59 s (60 atoms, 12 k-points, spin-polarised) on 16 vCPUs, summing to 1.8 min.", "r²SCAN single point (30 atoms, 12 k-points): 17 s on 4 vCPUs (Intel Xeon).", "r²SCAN relaxation, 4 runs: from 13 s (30 atoms, 24 k-points, 2 steps) to 21 s (60 atoms, 12 k-points, 8 steps) on 16 vCPUs, summing to 70 s.", "r²SCAN single point with band energies, 2 runs (30 atoms, 24 k-points): 10 s (bands at 42 k-points) and 13 s (bands at 50 k-points) on 16 vCPUs (AMD EPYC).", "r²SCAN+SOC single point with band energies (30 atoms, 12 k-points, bands at 11 k-points): 15 s on 16 vCPUs (AMD EPYC).", "Together these used 60 vCPU-minutes."]}}